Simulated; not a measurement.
{"formula": "C16H12MnN2O4", "space_group": "P-1", "property": "barrier to an ion's migration", "of": {"ion": "O", "charge": -2, "mechanism": "interstitial", "path": "the easiest"}, "method": {"name": "a search for hops in the learned potential PET-OMat, which gave no path to be calculated in r²SCAN+rVV10", "program": "UPET 0.3.1 and ASE 3.30", "known_error": "For insulators' own interstitials we have compared only four barriers with measurements, and plain r²SCAN was 0.2 to 0.4 eV too low for F in three fluorites, and 0.06 for Ag in AgBr; none of those tests was on a magnet."}, "notes": ["Within one search, any second potential only recalculates the energies, with no atom moved, and its figures aren't given here.", "The remaining notes are on the crystal's structure and ground state.", "Without a U, the gap in r²SCAN+rVV10 of a compound with moments on an open d shell can be several times too narrow.", "r²SCAN+rVV10 can choose the wrong magnetic order, or give one to a crystal that really has none."], "structure": {"cell": {"a": 4.914, "b": 7.838, "c": 9.495, "alpha": 69.05, "beta": 79.76, "gamma": 74.23}, "sites": [["N", "2i", 0.0412, 0.8127, 0.8503], ["H", "2i", 0.0746, 0.5218, 0.5915], ["H", "2i", 0.136, 0.7397, 0.3512], ["H", "2i", 0.2514, 0.5176, 0.1716], ["H", "2i", 0.2754, 0.3137, 0.0172], ["H", "2i", 0.3557, 0.9262, 0.7035], ["H", "2i", 0.3944, 0.1827, 0.5214], ["Mn", "1a", 0, 0, 0], ["C", "2i", 0.059, 0.607, 0.6619], ["C", "2i", 0.1216, 0.415, 0.2068], ["C", "2i", 0.1286, 0.3068, 0.1175], ["C", "2i", 0.2203, 0.8297, 0.7248], ["C", "2i", 0.2317, 0.7355, 0.623], ["C", "2i", 0.3385, 0.7696, 0.3529], ["C", "2i", 0.4111, 0.7751, 0.4806], ["C", "2i", 0.5027, 0.8167, 0.2027], ["O", "2i", 0.2487, 0.1601, 0.8092], ["O", "2i", 0.3783, 0.8282, 0.0924]], "relaxed_in": "r²SCAN+rVV10", "starting_structure": "a measured one from the Crystallography Open Database"}, "values": {"barrier_eV": null}, "ground_state": {"method": "r²SCAN+rVV10", "program": "dft", "energy_above_hull_meV_per_atom": 219, "magnetic_order": "antiferromagnetic"}, "notes_on_the_results": {"notes": ["No barrier is given, since in the learned potential PET-OMat the extra O takes a site of H and pushes that atom out, which would then move on in its place.", "The search ran in the learned potential PET-OMat, in a supercell of 70 atoms that repeats every 8.0 Å, with the crystal's lattice held. The interstitial and its saddles were then relaxed again in a cell of 280 atoms (13.8 Å), whose energies are given. The potential has no notion of charge.", "The interstitial can rest in several forms. The lowest turned up only along one of the paths, and is at (0.37, 0.19, 0.52), with 1 C at 1.34 Å and 1 H at 1.03 Å (1 atom of H has moved 1.1 Å). Form A, which is 0.19 eV higher, is at (0.10, 0.71, 0.38), with 1 C at 1.34 Å and 1 H at 1.02 Å (1 atom of H has moved 1.0 Å). Form B, which is 0.30 eV higher, is at (0.10, 0.48, 0.59), with 1 C at 1.35 Å and 1 H at 1.03 Å (1 atom of H has moved 1.3 Å). Form C, which is 0.46 eV higher, is at (0.33, 0.50, 0.14), with 1 C at 1.35 Å and 1 H at 1.00 Å. Form D, which is 0.63 eV higher, is at (0.58, 0.10, 0.29), with 1 C at 1.34 Å and 1 H at 0.98 Å (1 atom of H has moved 1.2 Å). Form G, which is 2.00 eV higher, is at (0.81, 0.55, 0.04), with 2 C at 1.45 Å and 2 H at 1.96 to 2.13 Å (1 atom of H has moved 1.0 Å). Form H, which is 2.16 eV higher, is at (0.25, 0.31, 0.35), with 2 C at 1.46 Å and 3 H at 2.15 to 2.36 Å. Form J, which is 2.33 eV higher, is at (0.36, 0.26, 0.21), with 2 C at 1.43 to 1.49 Å and 3 H at 2.12 to 2.41 Å. Form L, which is 2.41 eV higher, is at (0.97, 0.05, 0.40), with 2 C at 1.44 to 1.50 Å and 1 H at 2.14 Å. Form N, which is 2.52 eV higher, is at (0.00, 0.50, 0.08), with 2 C at 1.44 to 1.47 Å and 3 H at 2.14 to 2.44 Å. Form O, which is 2.60 eV higher, is at (0.12, 0.02, 0.60), with 1 C at 1.35 Å and 2 H at 1.86 to 2.07 Å. Form E is 1.36 eV higher, F is 1.41 eV higher, I is 2.19 eV higher, K is 2.35 eV higher, M is 2.49 eV higher and P is 2.62 eV higher.", "Energies are counted from the interstitial's lowest form. The interstitial's lowest hops are one from form D to form J, of 1.49 Å, with its saddle at 2.50 eV in the smaller cell; one from form G to form N, of 1.00 Å, at 2.53 eV; one from form L to form O, of 0.84 Å, at 2.64 eV; one from form H to form J, of 1.47 Å, at 3.03 eV; one from form H to form L, of 2.63 Å, at 3.10 eV. A saddle that is given only for the smaller cell couldn't be followed into the larger. Of 80 candidate hops, 11 were followed to a saddle, and 3 of those proved to be several hops in a row.", "As the potential relaxes them, without DFT, the hops that it followed to a saddle cross the crystal along a at 5.00 eV, which fails a check and may be far off. That figure doesn't count as a value. Halfway along, and roughly relaxed by the potential in the smaller cell, 3 hops whose saddles weren't reached lie at 1.09 eV (though its saddle is probably over 1.35), 1.53 eV and 2.81 eV. The search broke down there, so that is no result. Their bands had their highest images at 21.23 eV, 14.15 eV and 15.66 eV when given up, which is no result either. Every barrier, place, length and energy here, but the perfect crystal's, comes from structures that the learned potential relaxed and DFT didn't.", "The remaining notes are on the crystal's structure and ground state.", "Its volume ends 5% smaller than in the measured structure from which it began. The calculation leaves out thermal and zero-point expansion."]}, "run_times": {"this_property": ["The learned potential PET-OMat, relaxations and nudged elastic bands for an interstitial's hops, then single points of the smaller cell in MACE-MPA-0 (71 atoms, at least 11 paths, minima and saddles relaxed again with 281 atoms): 5.1 h on 16 vCPUs (AMD EPYC)."]}}